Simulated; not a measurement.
{"formula": "AgPuS2", "space_group": "P2_1/m", "property": "refractive index and optical absorption", "method": {"name": "r²SCAN by independent particles, moved to HSE06's gap, without excitons, local fields, phonons or spin–orbit coupling", "program": "dft", "known_error": "We have no test on magnets, and in our tests on 54 other crystals with direct gaps over 1.2 eV, it missed the refractive index measured below the gap by 3% on average."}, "notes": ["Spin–orbit coupling, which is left out, splits a partly filled f shell, and may change the gap and this spectrum markedly.", "The onsets share the error of HSE06's gap. We have no test on such magnets, and in our tests on four magnetic dioxides of actinides HSE06 missed the measured gap by 0.3 eV on average.", "Coordinates of k are in the reciprocal axes of the conventional cell.", "The remaining notes are on the crystal's structure and ground state.", "A partly filled 5f shell has several states in r²SCAN, and a calculation can end in one that is up to 0.1 eV per atom above the lowest, with another gap and another ranking of the magnetic orders.", "r²SCAN puts the filled 5f levels of plutonium too high and the empty ones too low, so the real gap may be much wider than r²SCAN's.", "With spin–orbit coupling a gap in r²SCAN is usually too narrow, so it needn't be nearer the real one than the gap without.", "r²SCAN can choose the wrong magnetic order, or give one to a crystal that really has none."], "caution": "Some of these results are doubtful; see the notes after them.", "values": {"refractive_index_at_long_wavelengths": 2.43, "electronic_permittivity": 5.89, "refractive_index_at_589_nm": 2.59, "refractive_index_at_589_nm_by_polarisation": {"nearly perpendicular to the bc plane": 2.4, "at 9° from c": 2.63, "along b": 2.71}, "birefringence_at_long_wavelengths": 0.202, "birefringence_at_589_nm": 0.31, "abbe_number": null, "onset_of_direct_absorption_at_1_per_μm_eV": 2.66, "onset_above_band_gap_eV": 0.14, "onset_of_direct_absorption_at_10_per_μm_eV": 2.96, "direct_absorption_at_589_nm_per_μm": 0, "efficiency_of_an_ideal_solar_cell_0.5_μm_thick_by_direct_absorption_percent": 8.8}, "structure": {"cell": {"a": 6.57, "b": 4.145, "c": 7.286, "beta": 92.83}, "sites": [["Ag", "2e", 0.0931, 0.25, 0.3655], ["Pu", "2e", 0.4934, 0.25, 0.7579], ["S", "2e", 0.2835, 0.25, 0.0784], ["S", "2e", 0.7221, 0.25, 0.4356]], "relaxed_in": "r²SCAN", "starting_structure": "a calculated one from the Alexandria database"}, "ground_state": {"method": "r²SCAN", "program": "dft", "energy_above_hull_meV_per_atom": 34, "magnetic_order": "antiferromagnetic"}, "notes_on_the_results": {"notes": ["Every transition is moved up by 1.77 eV, which makes the least direct gap 2.60 eV, as in HSE06. The band gap in HSE06 is 2.52 eV, and without phonons nothing is absorbed between the two.", "The transition across r²SCAN's least direct gap, at the zone-boundary point k = (0, 0.5, 0), is forbidden or nearly so: its Kane energy 2|p|²/m is under 0.01 eV. The first transition at that point whose mean Kane energy is 1 eV or more lies 2.77 eV higher.", "The polarisations' onsets lie close together: their spread, from where one reaches 1 per μm to where all do, is 0.04 eV.", "Up to 10 eV, the mean ε₂, smoothed by 0.1 eV, has 6 peaks, of which the lowest in energy and the most prominent are 3.2 at 3.0 eV, 6.3 at 4.7 eV, 7.0 at 5.9 eV and 6.6 at 6.7 eV.", "The mean index rises by 0.1913 from 656 to 486 nm, for an Abbe number of 8.3, which doesn't count, since the crystal absorbs at or near those wavelengths.", "Sunlight (AM1.5G) offers 5.9 mA/cm² above the band gap of 2.52 eV, of which a film 500 nm thick on a mirror, with no reflection at its front, absorbs 4.3 by direct transitions. With only the radiative loss of a perfect absorber with that gap, a film's efficiency would be 8.8%. That is as uncertain as the absorption near the edge.", "The shift exceeds the gap that it corrects, so the strength of the absorption near the edge is uncertain. Where that absorption is strong, the index is uncertain too, even at long wavelengths. In a magnet one shift for all transitions is crude, and those within an ion's own shell, which colour many such crystals, are missing. With Pu, spin–orbit coupling could lower the edge by anything from almost nothing to about 1.2 eV, and no value from this spectrum is corrected for that. If p, d or f levels of Pu form a band edge, spin–orbit coupling mixes them, which can brighten a weak or forbidden transition, though not one that parity forbids. r²SCAN misplaces the f levels of Pu, so the transitions from or to them are unreliable.", "The remaining notes are on the crystal's structure and ground state.", "The ground state's moments on plutonium are the spins alone, without the orbital moments that spin–orbit coupling brings. The real moments on plutonium, and their order, may be quite different, or they may vanish."]}, "run_times": {"this_property": ["HSE06 single point with band energies, 2 runs (8 atoms, 36 k-points, bands at 4 k-points, spin-polarised): 2.8 to 2.9 min each on 16 vCPUs (Intel Xeon).", "PBEsol+U single point, 2 runs (8 atoms, 18 k-points, spin-polarised): 12 to 33 s each on 4 vCPUs (Intel Xeon).", "PBEsol+U search for the lowest filling of the orbitals (8 atoms, 18 k-points, spin-polarised, light settings): 96 s on 4 vCPUs (Intel Xeon).", "r²SCAN single point with independent-particle optics, 2 runs (8 atoms, 192 k-points, spin-polarised): 1.7 min (1 k-point for the optics, 37 empty bands) and 6.6 min (61 empty bands, k·p interpolation between the k-points) on 16 vCPUs (Intel Xeon).", "Together these used 3.9 vCPU-hours."]}}